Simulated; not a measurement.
{"formula": "SiTe2", "space_group": "I-42d", "property": "band gap under pressure", "method": {"name": "r²SCAN+rVV10, from cells of slightly less and more volume with the shape and atoms relaxed, at 0 K", "program": "dft", "known_error": "In our tests of r²SCAN on nine mostly stiff crystals without moments, the gap's dE/d ln V was on average 1.0 eV from the measured one and its dE/dP 7 meV per GPa, though a soft crystal's error per GPa can be many times that."}, "notes": ["The slopes leave out spin–orbit coupling, which can change them.", "The remaining notes are on the crystal's structure and ground state.", "Without spin–orbit coupling, a narrow gap in r²SCAN+rVV10 of a compound of Sb, Te, Hg or Tl can be too wide as well as too narrow.", "With spin–orbit coupling a gap in r²SCAN+rVV10 is usually too narrow, so it needn't be nearer the real one than the gap without."], "caution": "Some of these results are doubtful; see the notes after them.", "structure": {"cell": {"a": 6.337, "c": 9.912}, "sites": [["Si", "4a", 0, 0, 0], ["Te", "8d", 0.2403, 0.25, 0.125]], "relaxed_in": "r²SCAN+rVV10", "starting_structure": "a calculated one from the Open Quantum Materials Database"}, "values": {"gap_slope_with_pressure_meV_per_GPa": -189, "gap_slope_with_log_volume_eV": 3.77, "least_direct_gap_slope_with_log_volume_eV": null, "hydrostatic_bulk_modulus_GPa": 20.0}, "ground_state": {"method": "r²SCAN+rVV10", "program": "dft", "energy_above_hull_meV_per_atom": 3, "band_gap_eV": 1.17, "band_gap_with_spin_orbit_eV": 1.0, "magnetic_order": "none"}, "notes_on_the_results": {"notes": ["With 2% less and more volume (steps of 0.02 in ln V), and the shape and atoms relaxed, the pressure changes by +0.41 and −0.39 GPa, which is a bulk modulus of 20.0 GPa. Each 1% of volume changes a by 0.54% and c by −0.08%.", "The r²SCAN+rVV10 gap changes by −79 meV when squeezed and by +72 meV when stretched, so dE/d ln V is 3.77 eV and dE/dP is −188.9 meV per GPa.", "The least direct gap changes by −93 meV when squeezed and by +14 meV when stretched. Those make no single slope. The squeezed side alone gives a dE/d ln V of 4.67 eV and the stretched side 0.71, and neither counts as a result."]}, "run_times": {"this_property": ["r²SCAN+rVV10 relaxation in a fixed cell, 7 runs (6 atoms, 200 k-points): from 7 s (1 step) to 21 s (3 steps) on 4 vCPUs (AMD EPYC), summing to 82 s.", "r²SCAN+rVV10 single point with band energies, 3 runs (6 atoms, 75 k-points, bands at 39 k-points): 6 to 11 s each on 4 vCPUs (AMD EPYC), summing to 23 s.", "Together these used 7.0 vCPU-minutes."]}}